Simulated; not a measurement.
{"formula": "Ca2MgBi2", "space_group": "P2_1/c", "property": "relaxed structure and formation energy", "method": {"name": "r²SCAN+rVV10", "program": "dft"}, "notes": ["A learned potential took the relaxation's first steps, and DFT finished it. No distortion of lower symmetry was looked for, except any that an order of spins or orbitals brings, so the crystal may be unstable against one.", "The values with spin–orbit coupling rest on a further run, with no atom moved. All the others leave it out. In our tests on four compounds of Pb, formation energies lay 0.12 eV per atom below measured enthalpies on average without the coupling, and 0.03 below with it.", "The hull is built from a list of measured and predicted phases of these elements, in the same method. Most of those were relaxed by a learned potential and then loosely by DFT, which in a few left the potential's cell as it was.", "Without spin–orbit coupling, which lowers free atoms of Tl, Pb, Bi and Po, the cohesive energy is too high.", "A label such as Ca1 counts that element's sites, in the structure's order.", "The formation energy is relative to fcc Ca, hcp Mg and rhombohedral Bi.", "Its two gaps alone don't show whether spin–orbit coupling has inverted the bands.", "Without spin–orbit coupling, the gap in r²SCAN+rVV10 of a compound of Pb, Bi or Po can be far wider than the real one, as it is in PbTe and Bi₂Te₃.", "With spin–orbit coupling a gap in r²SCAN+rVV10 is usually too narrow, unless the bands are inverted, so it needn't be nearer the real one than the gap without."], "structure": {"cell": {"a": 9.611, "b": 8.31, "c": 7.824, "beta": 92.15}, "sites": [["Ca", "4e", 0.0903, 0.2468, 0.0083], ["Ca", "4e", 0.3412, 0.7069, 0.4909], ["Mg", "4e", 0.3782, 0.0846, 0.339], ["Bi", "4e", 0.1235, 0.5687, 0.7537], ["Bi", "4e", 0.3716, 0.0891, 0.7259]], "relaxed_in": "r²SCAN+rVV10", "before_relaxation": {"source": "a calculated one from the Alexandria database", "space_group": "P2_1/c", "cell": {"a": 9.712, "b": 8.421, "c": 7.908, "beta": 91.88}, "sites": [["Ca", "4e", 0.0916, 0.2449, 0.0072], ["Ca", "4e", 0.3421, 0.7075, 0.4921], ["Mg", "4e", 0.3795, 0.083, 0.338], ["Bi", "4e", 0.1229, 0.5691, 0.7548], ["Bi", "4e", 0.3683, 0.089, 0.7267]]}}, "values": {"formation_energy_eV_per_atom": -0.873, "energy_above_hull_meV_per_atom": 26, "cohesive_energy_eV_per_atom": 3.14, "band_gap_eV": 0.9, "gap_is_direct": true, "least_direct_gap_eV": 0.9, "density_g_per_cm3": 5.56, "volume_Å3_per_atom": 31.22, "magnetic_order": "none", "formation_energy_with_spin_orbit_eV_per_atom": -0.846, "band_gap_with_spin_orbit_eV": 0.43, "least_direct_gap_with_spin_orbit_eV": 0.44, "dimensions_of_bonding": 3, "is_polar": false, "nearest_neighbours_Å": {"Mg–Bi": 2.82, "Ca–Bi": 3.2}, "neighbours": {"Ca1": "6 Bi at 3.21 to 3.79 Å and 1 Mg at 3.41 Å", "Ca2": "6 Bi at 3.20 to 3.70 Å and 3 Mg (1 at 3.38, 1 at 3.43 and 1 at 3.65 Å)", "Mg": "4 Bi at 2.82 to 3.03 Å, 4 Ca at 3.38 to 3.65 Å and 1 Mg at 3.66 Å", "Bi1": "1 Mg at 2.82 Å and 6 Ca at 3.20 to 3.36 Å", "Bi2": "3 Mg (1 at 2.85, 1 at 2.87 and 1 at 3.03 Å) and 6 Ca at 3.24 to 3.79 Å"}, "shortest_distances_of_other_pairs_Å": {"Ca–Ca": 3.91}, "lowest_mixture_of_other_formulas": [{"formula": "Ca3Bi2", "space_group": "Pnma", "share_of_atoms": 0.5, "formation_energy_eV_per_atom": -1.056, "structure_is_from": "our own calculations"}, {"formula": "CaMg2Bi2", "space_group": "P-3m1", "share_of_atoms": 0.5, "formation_energy_eV_per_atom": -0.698, "structure_is_from": "the Materials Project"}], "energy_above_that_mixture_meV_per_atom": 4}, "notes_on_the_results": {"notes": ["The crystal lies 26 meV per atom above another structure of this formula, one from OQMD in space group Cmc2_1. That structure has a formation energy of −0.899 eV per atom and 31.1 Å³ per atom, and is listed with 10 atoms in its primitive cell. On its own mesh of k-points, that structure's gap is 0.7 eV in r²SCAN+rVV10 (a full calculation, which looks between those k-points, may find it up to 1 eV narrower, or closed).", "No moments survive from a start with parallel spins.", "The band gap is direct, at Γ."], "on_the_method": {"known_error": "On compounds with a large volume per atom in our tests, it missed measured formation enthalpies by 0.06 eV per atom and volumes by 1.7% on average. Its competing phases and elements may have used any of our builds. Put on one zero, their energies agreed within 0.13 meV per atom in nine of ten, but about one magnetic run in fifty ended in another state."}}, "run_times": {"relaxation_and_ground_state": ["The learned potential PET-MAD, first guess at the structure, which DFT may not use (20 atoms): 8 s on 4 vCPUs (AMD EPYC).", "r²SCAN+rVV10 single point, 2 runs (20 atoms): 15 s (72 k-points) and 19 s (3×3×3 k-mesh, spin-polarised) on 16 vCPUs (Intel Xeon).", "r²SCAN+rVV10 single point (20 atoms, 24 k-points): 23 s on 4 vCPUs (Intel Xeon).", "r²SCAN+rVV10 relaxation (20 atoms, 36 k-points, 6 steps): 25 s on 16 vCPUs (Intel Xeon).", "r²SCAN+rVV10 single point with band energies, 4 runs (20 atoms, 40 k-points): from 20 s (bands at 20 k-points) to 42 s (bands at 99 k-points) on 16 vCPUs (Intel Xeon), summing to 1.8 min.", "r²SCAN+rVV10+SOC single point with band energies, 2 runs (20 atoms, 24 k-points): 35 s (bands at 13 k-points) and 44 s (with a search for the band edges over many further k-points) on 16 vCPUs (Intel Xeon).", "Together these used 67 vCPU-minutes."]}}